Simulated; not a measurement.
{"series": "S on C's site in 3C-SiC, at each charge, as a scatterer of heat", "what_changes": "the charge", "about": "These values are gathered from the members' own records, and the series may have further members that aren't given here. A pair of members is compared in the methods that have both. The methods disagree on it if two put it in opposite orders, each by more than any stated margin, and it's otherwise too close to tell if one is within that margin. Signs are counted likewise. A percentage is null where the mean size is within the margin. Agreement between methods doesn't show that they're right.", "quantities": [{"quantity": "the thermal resistivity that 1e20 defects per cm³ add at 300 K, in m K/kW", "methods_and_checks": ["Each value is from VASP's force constants in that method, our T-matrix for one defect, and phono3py's Boltzmann equation, with our own sum over the three lowest branches. HSE06 and PBEsol take part of their force constants from r²SCAN, so the three aren't independent. Scattering by free carriers is left out, and for dopants that give them the measured added resistivity is typically four times r²SCAN's. For other impurities r²SCAN's is typically off by a factor of 1.6, either way. Both missed our pass mark of 1.5. Defects nearly always lower the conductivity, so the tally of signs says little here."], "members": [{"member": "a charge of +2", "r²SCAN": 1.31, "HSE06": 1.32, "PBEsol": 1.47}, {"member": "a charge of +1", "r²SCAN": 1.52, "HSE06": 1.48, "PBEsol": 1.64}], "agreement": {"all methods": {"on_each_member's_sign": {"agree": 2, "disagree": 0}, "on_each_pair's_order": {"agree": 1, "disagree": 0}}, "HSE06 against r²SCAN": {"on_each_member's_sign": {"agree": 2, "disagree": 0}, "on_each_pair's_order": {"agree": 1, "disagree": 0}, "mean_difference": -0.015, "mean_absolute_difference_as_percent_of_the_mean_size": 1.8, "mean_absolute_difference_in_changes_between_members_as_percent_of_their_mean_size": 23.8}, "PBEsol against r²SCAN": {"on_each_member's_sign": {"agree": 2, "disagree": 0}, "on_each_pair's_order": {"agree": 1, "disagree": 0}, "mean_difference": 0.14, "mean_absolute_difference_as_percent_of_the_mean_size": 9.9, "mean_absolute_difference_in_changes_between_members_as_percent_of_their_mean_size": 19.0}}}, {"quantity": "the fall in the conductivity, as a mean over directions, at 300 K with 1e20 defects per cm³, in per cent", "methods_and_checks": ["Each value is from VASP's force constants in that method, our T-matrix for one defect, and phono3py's Boltzmann equation, with our own sum over the three lowest branches. HSE06 and PBEsol take part of their force constants from r²SCAN, so the three aren't independent. Scattering by free carriers is left out, and for dopants that give them the measured added resistivity is typically four times r²SCAN's. For other impurities r²SCAN's is typically off by a factor of 1.6, either way. Both missed our pass mark of 1.5. Defects nearly always lower the conductivity, so the tally of signs says little here."], "members": [{"member": "a charge of +2", "r²SCAN": 38.5, "HSE06": 40.5, "PBEsol": 40.5}, {"member": "a charge of +1", "r²SCAN": 42.0, "HSE06": 43.4, "PBEsol": 43.1}], "agreement": {"margin": 1.0, "all methods": {"on_each_member's_sign": {"agree": 2, "disagree": 0}, "on_each_pair's_order": {"agree": 1, "disagree": 0}}, "HSE06 against r²SCAN": {"on_each_member's_sign": {"agree": 2, "disagree": 0}, "on_each_pair's_order": {"agree": 1, "disagree": 0}, "mean_difference": 1.7, "mean_absolute_difference_as_percent_of_the_mean_size": 4.2, "mean_absolute_difference_in_changes_between_members_as_percent_of_their_mean_size": 17.1}, "PBEsol against r²SCAN": {"on_each_member's_sign": {"agree": 2, "disagree": 0}, "on_each_pair's_order": {"agree": 1, "disagree": 0}, "mean_difference": 1.55, "mean_absolute_difference_as_percent_of_the_mean_size": 3.9, "mean_absolute_difference_in_changes_between_members_as_percent_of_their_mean_size": 25.7}}}, {"quantity": "the guest's mean stiffness against being moved alone, as a change in per cent from that of the atom that it replaces", "methods_and_checks": ["Each value is from VASP's force constants in that method, our T-matrix for one defect, and phono3py's Boltzmann equation, with our own sum over the three lowest branches. HSE06 and PBEsol take part of their force constants from r²SCAN, so the three aren't independent. Scattering by free carriers is left out, and for dopants that give them the measured added resistivity is typically four times r²SCAN's. For other impurities r²SCAN's is typically off by a factor of 1.6, either way. Both missed our pass mark of 1.5."], "members": [{"member": "a charge of +2", "r²SCAN": -21.0, "HSE06": -22.0, "PBEsol": -23.0}, {"member": "a charge of +1", "r²SCAN": -25.0, "HSE06": -25.0, "PBEsol": -26.0}], "agreement": {"margin": 2.0, "all methods": {"on_each_member's_sign": {"agree": 2, "disagree": 0}, "on_each_pair's_order": {"agree": 1, "disagree": 0}}, "HSE06 against r²SCAN": {"on_each_member's_sign": {"agree": 2, "disagree": 0}, "on_each_pair's_order": {"agree": 1, "disagree": 0}, "mean_difference": -0.5, "mean_absolute_difference_as_percent_of_the_mean_size": 2.2, "mean_absolute_difference_in_changes_between_members_as_percent_of_their_mean_size": 25.0}, "PBEsol against r²SCAN": {"on_each_member's_sign": {"agree": 2, "disagree": 0}, "on_each_pair's_order": {"agree": 1, "disagree": 0}, "mean_difference": -1.5, "mean_absolute_difference_as_percent_of_the_mean_size": 6.5, "mean_absolute_difference_in_changes_between_members_as_percent_of_their_mean_size": 25.0}}}]}